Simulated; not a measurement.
{"formula": "Pb7Bi4Se13", "space_group": "C2/m", "property": "the gap and the moments in a hybrid functional", "method": {"name": "a hybrid functional, starting from the crystal as relaxed in r²SCAN+rVV10", "program": "dft", "settings": {"hybrid": "r2SCANh"}, "run_in": "r²SCANh", "as_run": ["The DFT code calculated the crystal as relaxed in r²SCAN+rVV10, with no atom moved, in r²SCANh, which has 10% exact exchange at every range, with the rest of exchange and correlation from r²SCAN."], "in_general": "Bands and any moments are made self-consistent in the hybrid from the ground state's magnetic order, with atoms held and without spin–orbit coupling. The less a crystal screens, the more exact exchange it needs. In our tests against 125 nonmagnetic solids' measured gaps, HSE06 was mostly nearer where PBE0 gave under 5 eV, which averaged 0.5 too wide. PBE0 was nearer above. Beyond 6.5 eV both fell short. The DFT code gives the levels and the moments, and our own scripts find the band edges among them.", "caveats": ["Spin–orbit coupling, which is left out, may narrow or close this gap. In our tests on 266 insulators with bismuth, pooled over methods from PBE and r²SCAN to hybrids and G₀W₀, it took 0.45 eV off the gap in the median, and up to 1.7.", "The real crystal has Pb and Bi partly mixed. This is an ordered model of it."]}, "notes": ["The DFT code calculated the crystal as relaxed in r²SCAN+rVV10, with no atom moved, in r²SCANh, which has 10% exact exchange at every range, with the rest of exchange and correlation from r²SCAN."], "values": {"band_gap_by_r²SCANh_in_eV": 1.15}, "structure": {"cell": {"a": 14.072, "b": 4.229, "c": 23.654, "beta": 96.79}, "sites": [["Pb", "2a", 0, 0, 0], ["Pb", "4i", 0.1472, 0, 0.5414], ["Pb", "4i", 0.2611, 0, 0.2844], ["Pb", "4i", 0.4799, 0, 0.163], ["Bi", "4i", 0.2571, 0, 0.9138], ["Bi", "4i", 0.4407, 0, 0.6234], ["Se", "2d", 0, 0.5, 0.5], ["Se", "4i", 0.0784, 0, 0.6518], ["Se", "4i", 0.1207, 0, 0.1178], ["Se", "4i", 0.1514, 0, 0.8071], ["Se", "4i", 0.2082, 0, 0.408], ["Se", "4i", 0.3672, 0, 0.0402], ["Se", "4i", 0.3834, 0, 0.7314]], "relaxed_in": "r²SCAN+rVV10", "starting_structure": "a calculated one from the Materials Project"}, "notes_on_the_results": {"notes": ["Band gap (r²SCANh): 1.15 eV, direct, at the zone-boundary point k = (1, 0, −0.5). Spin–orbit coupling, which is left out, may narrow or close this gap. In our tests on 266 insulators with bismuth, pooled over methods from PBE and r²SCAN to hybrids and G₀W₀, it took 0.45 eV off the gap in the median, and up to 1.7. r²SCAN+rVV10's own gap is 0.77 eV, and direct. Here k is in the reciprocal axes of the conventional cell."]}, "run_times": {"this_calculation": ["r²SCANh single point (24 atoms, 20 k-points): 2.5 min on 32 vCPUs (Intel Xeon).", "r²SCANh single point with band energies (24 atoms, 20 k-points, bands at 7 k-points): 3.8 min on 32 vCPUs (Intel Xeon).", "Together these used 3.4 vCPU-hours."]}}